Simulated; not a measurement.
{"formula": "ScInS2", "space_group": "R3m", "property": "Seebeck coefficient against doping and temperature", "of": {"carriers": "electrons"}, "method": {"name": "Boltzmann equation at a constant relaxation time, on HSE06's bands with spin–orbit coupling, as our own script fitted them to its levels and r²SCAN's", "program": "The DFT code and BoltzTraP2 26.3.1", "known_error": "In our tests on 16 doped crystals with gaps under 1 eV in r²SCAN, it missed 66 measured coefficients by 20 μV/K in the median, and nine in ten by under 70."}, "notes": ["BoltzTraP2 interpolated the bands from 462 k-points that symmetry leaves distinct, and misses further points near the edges by about 1 meV.", "Each mass is that of one parabolic band with as many electrons and the same conductivity or Seebeck coefficient. Those are of the electrons alone, and count the undoped crystal's own among them.", "The values without an axis are for grains of all orientations side by side.", "While one sign of carrier conducts, the coefficient depends on how the relaxation time changes with energy, and not on its length. The second set of values has scattering in proportion to the density of states, which in doped crystals missed measurements by more, nearly always falling short, and sometimes had the wrong sign.", "Doping only moves the Fermi level in the static crystal's bands, which is crude at 10²¹ per cm³. Phonon drag and polarons are left out, and whether the crystal can be so doped or so heated isn't calculated."], "caution": "Some of these results are doubtful; see the notes after them.", "values": {"net_doping_per_cm3": [1e+18, 1e+19, 1e+20, 1e+21], "seebeck_coefficient_microvolt_per_K": {"300 K": [-535, -338, -160, -74], "600 K": [-658, -461, -272, -127], "900 K": [-428, -527, -338, -164]}, "seebeck_coefficient_with_scattering_by_density_of_states_microvolt_per_K": {"300 K": [-472, -277, -101, 14], "600 K": [-567, -372, -181, -43], "900 K": [245, -406, -250, -98]}, "seebeck_coefficient_by_axis_microvolt_per_K": {"a": {"300 K": [-541, -345, -167, -83], "600 K": [-671, -474, -284, -137], "900 K": [-595, -542, -350, -173]}, "c": {"300 K": [-521, -325, -143, -39], "600 K": [-620, -424, -233, -84], "900 K": [-59, -472, -292, -121]}}, "conductivity_over_relaxation_time_1e18_per_ohm_m_s": {"300 K": [0.069, 0.69, 6.5, 42], "600 K": [0.053, 0.52, 5.0, 38], "900 K": [0.06, 0.41, 4.0, 34]}, "conductivity_over_relaxation_time_by_axis_1e18_per_ohm_m_s": {"a": {"300 K": [0.071, 0.71, 6.8, 50], "600 K": [0.058, 0.58, 5.6, 46], "900 K": [0.062, 0.49, 4.8, 42]}, "c": {"300 K": [0.066, 0.65, 5.8, 25], "600 K": [0.041, 0.41, 3.7, 21], "900 K": [0.057, 0.27, 2.5, 17]}}, "undoped_seebeck_coefficient_microvolt_per_K": {"600 K": 119, "900 K": 114}, "undoped_seebeck_coefficient_with_scattering_by_density_of_states_microvolt_per_K": {"600 K": 659, "900 K": 474}, "undoped_seebeck_coefficient_by_axis_microvolt_per_K": {"a": {"600 K": -306, "900 K": -201}, "c": {"600 K": 494, "900 K": 401}}, "undoped_conductivity_over_relaxation_time_1e18_per_ohm_m_s": {"600 K": 0.0016, "900 K": 0.051}, "undoped_conductivity_over_relaxation_time_by_axis_1e18_per_ohm_m_s": {"a": {"600 K": 0.0011, "900 K": 0.037}, "c": {"600 K": 0.0026, "900 K": 0.081}}, "undoped_carriers_of_each_sign_per_cm3": {"600 K": 1.2e+16, "900 K": 4.3e+17}, "fermi_level_above_the_conduction_band_bottom_eV": {"300 K": [-0.1, -0.04, 0.04, 0.17], "600 K": [-0.26, -0.14, -0.02, 0.15], "900 K": [-0.45, -0.28, -0.1, 0.11]}, "conductivity_mass_in_electron_masses": {"300 K": [0.41, 0.41, 0.43, 0.67], "600 K": [0.54, 0.54, 0.56, 0.75], "900 K": [0.68, 0.68, 0.7, 0.83]}, "seebeck_mass_in_electron_masses": {"300 K": [1.4, 1.4, 1.4, 2.6], "600 K": [1.8, 1.8, 1.9, 2.4], "900 K": [2.1, 2.1, 2.1, 2.3]}, "highest_power_factor_over_relaxation_time_1e10_W_per_m_K2_s": {"300 K": 23, "600 K": 61, "900 K": 91}, "doping_at_that_power_factor_per_cm3": {"300 K": 1e+21, "600 K": 1e+21, "900 K": 1e+21}, "seebeck_coefficient_at_that_power_factor_microvolt_per_K": {"300 K": -74, "600 K": -127, "900 K": -164}, "with_a_coefficient_of_at_least_100_microvolt_per_K": {"highest_power_factor_over_relaxation_time_1e10_W_per_m_K2_s": {"300 K": 18}, "doping_at_that_power_factor_per_cm3": {"300 K": 3e+20}, "seebeck_coefficient_at_that_power_factor_microvolt_per_K": {"300 K": -100}}, "gap_of_these_bands_eV": 0.88}, "structure": {"cell": {"a": 3.733, "c": 22.582}, "sites": [["Sc", "3a", 0, 0, 0], ["In", "3a", 0, 0, 0.1703], ["S", "3a", 0, 0, 0.396], ["S", "3a", 0, 0, 0.6016]], "relaxed_in": "r²SCAN", "starting_structure": "a calculated one from the Alexandria database"}, "ground_state": {"method": "r²SCAN", "program": "dft", "energy_above_hull_meV_per_atom": 57, "magnetic_order": "none"}, "notes_on_the_results": {"notes": ["The bands are r²SCAN's, corrected by a fit to HSE06's own levels at 62 k-points. Near the edges the fit misses a point that is left out of it by about 1 meV, on average.", "The bands have a gap of 0.88 eV, against a gap of 0.51 eV in r²SCAN with spin–orbit coupling.", "Within 0.3 eV of their bottom, the conduction bands have minima at the zone-boundary point k = (0, 0.5, 1) (3 valleys) and at a point near k = (0.32, 0.31, 1.48) (6 valleys, with one spin, 0.15 eV higher). Here k is in the reciprocal axes of the conventional cell. Valleys with a barrier of under 15 meV between them count as one. Where the coupling parts the spins, a valley that is named for a point may lie beside it.", "The undoped crystal's own electrons and holes change the coefficient by 10 μV/K or more up to 10¹⁸ per cm³ at 900 K, and the second set's often at heavier doping and lower temperature too. Those values hang on the gap, and on giving electrons and holes the same relaxation time.", "The undoped values hang on the gap, and the coefficient above all on the assumption that electrons and holes have the same relaxation time. At 600 K they hold only for a perfect crystal, since a real one's defects can outnumber so few carriers. At 300 K the gap is too wide for the sums to give them.", "The highest power factor is sought among the dopings of 10¹⁷ to 10²¹ per cm³ that give the coefficient the carriers' own sign, and leave the Fermi level within 0.5 eV of the gap. At 300, 600 and 900 K it is still rising at one of those limits. At 300 K its coefficient is under 100 μV/K in size, so the carriers' own conduction of heat would leave a poor thermoelectric.", "The remaining notes are on the crystal's structure and ground state.", "Another structure of this formula, one built by analogy with a form of TlScS₂, in space group P6_3/mmc, lies 15 meV per atom below the crystal.", "At its size, the gap in r²SCAN is typically 20 to 40% too narrow, by our tests, and can be under half the real one."]}, "run_times": {"this_property": ["r²SCAN+SOC single point with band energies, 6 runs (4 atoms, 242 k-points): from 11 s (bands at 10 k-points) to 20 s (bands at 63 k-points) on 4 vCPUs (AMD EPYC), summing to 96 s.", "r²SCAN+SOC single point with band energies, 2 runs (4 atoms, 242 k-points): 13 s (bands at 133 k-points) and 14 s (bands at 165 k-points) on 16 vCPUs (AMD EPYC).", "Gaussian-process model of a hybrid's correction to the bands, 3 runs: 1 to 2 s each on 4 vCPUs (AMD EPYC), summing to 4 s.", "HSE06+SOC single point with band energies, 2 runs (4 atoms, 100 k-points, light settings): 68 s (bands at 20 k-points) and 81 s (bands at 28 k-points) on 16 vCPUs (AMD EPYC).", "BoltzTraP2, band interpolation and Boltzmann transport (4 atoms, 6 bands, 462 irreducible k-points): 25 s on 4 vCPUs (AMD EPYC).", "BoltzTraP2, band interpolation and search for valleys (4 atoms, 6 bands, 462 irreducible k-points): 23 s on 4 vCPUs (AMD EPYC).", "Together these used 57 vCPU-minutes."]}}